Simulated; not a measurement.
{"formula": "BaSrTcO4", "space_group": "I4mm", "property": "Bader charges", "method": {"name": "r²SCAN, with Bader's analysis of the density", "program": "our DFT code", "known_error": "In our tests on over 100 crystals, our DFT code's and VASP's mean charges of an element differed by 0.01 e in the median, and by about 0.3 e at most, in perchlorates, where our DFT code's match a calculation with all the electrons."}, "notes": ["Sites are numbered by element in the order of the structure's list, and are given only where an element's atoms differ by 0.05 e or more.", "A Bader charge is not an oxidation state: in a salt it's usually smaller, and in an alloy it also counts how the atoms share the space.", "Our own script averages the atoms' charges, and gives any maximum of the density on a bond between two like atoms of a non-metal or metalloid to those atoms.", "The remaining notes are on the crystal's structure and ground state.", "r²SCAN can choose the wrong magnetic order, or give one to a crystal that really has none."], "caution": "The crystal's structure or ground state is in some doubt; see the notes after the results.", "values": {"mean_charges_e": {"Ba": 1.53, "Sr": 1.61, "Tc": 2.06, "O": -1.3}, "charges_of_unlike_sites_e": {"O1": -1.36, "O2": -1.35, "O3": -1.24}, "mean_basin_volumes_Å3": {"Ba": 22.2, "Sr": 17.1, "Tc": 10.2, "O": 13.4}}, "structure": {"cell": {"a": 3.978, "c": 13.055}, "sites": [["Ba", "2a", 0, 0, 0], ["Sr", "2a", 0, 0, 0.2912], ["Tc", "2a", 0, 0, 0.6494], ["O", "2a", 0, 0, 0.4892], ["O", "2a", 0, 0, 0.8042], ["O", "4b", 0, 0.5, 0.153]], "relaxed_in": "r²SCAN", "starting_structure": "a calculated one from the Alexandria database"}, "ground_state": {"method": "r²SCAN", "program": "our DFT code", "energy_above_hull_meV_per_atom": 13, "magnetic_order": "antiferromagnetic"}, "notes_on_the_results": {"notes": ["The remaining notes are on the crystal's structure and ground state.", "Without a U, the gap in r²SCAN of a compound with moments on an open d shell can be several times too narrow."]}, "run_times": {"this_property": ["Our DFT code, r²SCAN single point with Bader charges (14 atoms, 200 k-points, spin-polarised): 33 s on 16 vCPUs (Intel Xeon)."]}}